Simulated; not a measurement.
{"material": "amorphous Zn₄₂Sn₃₇In₂₁ oxide", "family": "amorphous oxide semiconductors", "design": {"base": "Zn", "second": "Sn", "second_percent": 37, "third": "In", "third_percent": 21, "fourth": null, "fourth_percent": 0}, "nominal_atomic_percent": {"In": 8.48, "O": 59.6, "Sn": 14.95, "Zn": 16.97}, "method": "One cell of this glass, which learned potentials quenched from the melt and DFT then relaxed. One cell's values scatter about the glass's. Springs kept the hot anions from pairing. So fast a quench leaves more disorder than a real glass has, and the composition may really crystallise or unmix. VASP then calculated the cells in r²SCAN+rVV10 at one k-point, without spin. A cell counts as relaxed if no force is over 0.15 eV/Å. A learned potential proposes how the ions follow a strain or a field, and directions in which it slides are pinned. That can leave one cell's modulus a fifth too high. The moduli are Voigt's averages, an upper bound. Neighbours are counted within 1.32 times the cation's usual distance to its three nearest anions, and their means are over the cations. The mean bond length averages each kind of bond's median. The formation energy is from the elements' crystals and molecules, whose runs had their own cutoff and k-meshes, with no correction. The electrons' responses are plain r²SCAN's. ε∞ is from our DFT code, by perturbation theory on a 3×3×3 mesh, with the cells as VASP had relaxed them. The ions' part of κ is VASP's, with Born charges from a finite field at one k-point. The spectrum is VASP's, of independent electrons on a 3×3×3 mesh, with the empty bands raised by HSE06's shift. Tauc's line is fitted where α is 30,000 to 200,000 per cm, and no gap is given where it ends well below the cells' lowest transitions. The index is at 633 nm, from our DFT code's ε∞, with that spectrum's dispersion.", "check_against_measurements": {"summary": "Against measurements on dense films and bulk glasses of oxides and oxynitrides, this method's mean error, and its root-mean-square error in a change, were: density 1% low and 5% (45 cases); Young's modulus 18% low and 21% (29 cases); index 1% high and 3% (34 cases); dielectric constant κ 3% low and 37% (76 cases); Tauc gap 13% low and 23% (31 cases, and 1 with no value). Over amorphous materials of all sorts, they were 1% high and 2% for 50 bond lengths, and 1% high and 13% for 53 coordination numbers. No formation energy or thermal conductivity was compared. Those cases had ε∞ from VASP's finite field at one k-point, so the index and κ with our DFT code's ε∞ haven't been compared with measurements.", "properties": {"density": {"bar": "met", "least_change_taken_as_resolved": "12%"}, "Young's modulus": {"bar": "missed, with an error in a change of 21% (23% among films), against a bar of 11% and 64% for predicting no change", "least_change_taken_as_resolved": "26%"}, "refractive index": {"bar": "missed, with an error in a change of 4.1% among films, against a bar of 3.5% and 19% for predicting no change", "least_change_taken_as_resolved": "7%"}, "dielectric constant κ": {"bar": "missed, with an error in a change of 37% (45% among films), against a bar of 15% and 90% for predicting no change", "least_change_taken_as_resolved": "57%"}, "mean bond length": {"bar": "missed, with an error in a change of 2.7% among films, against a bar of 2% and 22% for predicting no change", "least_change_taken_as_resolved": "4%"}, "mean coordination number": {"bar": "missed, with an error in a change of 13% (15% among films), against a bar of 10% and 69% for predicting no change", "least_change_taken_as_resolved": "17%"}}}, "atoms_in_the_cell": {"In": 10, "O": 62, "Sn": 15, "Zn": 17}, "density_g_per_cm3": 6.056, "youngs_modulus_gpa": 87.939, "mean_coordination": 5.024, "mean_bond_length_angstrom": 2.059, "formation_energy_ev_per_atom": -1.659, "static_dielectric_constant": 14.077, "refractive_index": 2.119, "bulk_modulus_gpa": 81.185, "shear_modulus_gpa": 33.324, "electronic_dielectric_constant": 4.221, "hse06_gap_between_levels_at_gamma_ev": 2.253, "failures": [], "structure_from_the_learned_potential": {"cubic_cell_side_angstrom": 11.166, "positions_angstrom": {"In": [[9.845, 4.681, 9.452], [4.345, 7.442, 9.913], [9.028, 1.55, 8.31], [5.458, 8.581, 4.713], [2.651, 3.047, 10.376], [5.37, 0.74, 0.515], [5.673, 1.786, 8.483], [1.482, 0.664, 4.991], [5.305, 3.962, 0.783], [7.939, 5.435, 1.454]], "O": [[4.903, 10.969, 8.443], [7.348, 8.445, 5.786], [0.171, 7.699, 1.143], [3.389, 11.057, 4.732], [10.4, 0.215, 9.103], [7.351, 1.08, 7.25], [8.242, 5.763, 8.599], [9.433, 10.802, 6.253], [4.693, 4.66, 6.351], [4.575, 6.693, 4.723], [7.572, 7.279, 0.496], [3.009, 6.973, 8.392], [11.093, 10.674, 4.185], [10.406, 8.146, 4.239], [7.028, 7.922, 3.288], [6.219, 2.978, 4.516], [0.128, 5.609, 8.299], [7.382, 5.495, 5.238], [2.071, 5.61, 6.039], [1.918, 11.035, 6.957], [5.806, 10.662, 5.529], [2.1, 6.314, 2.61], [5.979, 5.06, 2.475], [1.463, 4.836, 10.704], [9.628, 2.669, 10.07], [4.661, 2.39, 10.363], [0.699, 8.286, 6.731], [2.026, 9.731, 9.407], [6.943, 0.889, 10.078], [9.96, 5.616, 0.206], [3.278, 3.6, 1.192], [2.948, 7.849, 0.295], [3.96, 8.762, 6.491], [5.782, 6.834, 8.231], [3.285, 3.834, 4.175], [5.514, 8.901, 10.771], [6.516, 2.279, 1.453], [7.643, 9.347, 8.317], [9.488, 3.431, 7.41], [4.544, 1.279, 2.845], [7.227, 4.302, 10.917], [9.444, 2.65, 4.506], [2.698, 3.772, 8.412], [0.359, 10.46, 0.716], [9.215, 6.058, 2.977], [6.65, 10.503, 1.383], [9.292, 1.129, 1.066], [4.272, 1.778, 6.583], [4.688, 8.895, 2.691], [3.478, 11.061, 0.821], [1.355, 1.473, 10.24], [0.63, 4.27, 2.535], [7.876, 0.548, 3.686], [6.615, 3.611, 8.1], [1.396, 1.424, 3.038], [4.819, 5.443, 10.473], [8.709, 3.576, 2.043], [1.354, 2.635, 5.852], [1.985, 9.361, 2.452], [9.291, 9.245, 1.893], [10.972, 5.062, 5.008], [9.327, 6.937, 6.387]], "Sn": [[7.52, 10.348, 6.604], [5.566, 4.956, 4.493], [7.623, 2.445, 3.214], [3.958, 10.767, 6.697], [2.156, 9.695, 0.218], [2.956, 2.443, 2.704], [3.1, 3.482, 6.506], [11.142, 9.245, 2.617], [0.683, 5.752, 1.103], [6.416, 5.196, 9.257], [8.546, 7.183, 4.489], [1.683, 5.125, 4.113], [0.084, 6.431, 6.521], [6.357, 8.576, 1.469], [10.742, 0.941, 10.967]], "Zn": [[3.211, 7.754, 2.28], [8.019, 2.374, 0.095], [10.691, 3.273, 5.946], [4.191, 6.629, 6.772], [8.401, 10.89, 1.987], [2.232, 8.664, 7.78], [6.431, 10.14, 9.563], [5.213, 1.275, 4.732], [1.94, 5.52, 8.944], [9.585, 0.709, 4.598], [3.567, 10.616, 2.808], [10.004, 4.246, 3.337], [9.455, 7.71, 0.666], [10.656, 9.387, 5.765], [7.717, 7.488, 7.666], [7.917, 4.445, 6.781], [1.164, 0.156, 8.677]]}}, "structure_relaxed_by_dft": {"cubic_cell_side_angstrom": 11.133, "positions_angstrom": {"In": [[9.827, 4.658, 9.426], [4.35, 7.428, 9.873], [8.846, 1.517, 8.45], [5.442, 8.552, 4.688], [2.652, 3.024, 10.342], [5.35, 0.742, 0.508], [5.635, 1.786, 8.421], [1.455, 0.673, 4.97], [5.302, 3.963, 0.77], [7.927, 5.463, 1.459]], "O": [[4.884, 10.929, 8.423], [7.334, 8.428, 5.736], [0.217, 7.72, 1.056], [3.359, 11.039, 4.717], [10.299, 0.202, 9.166], [7.304, 1.102, 7.152], [8.234, 5.749, 8.556], [9.424, 10.753, 6.248], [4.694, 4.663, 6.338], [4.536, 6.68, 4.661], [7.546, 7.272, 0.445], [3.001, 6.949, 8.375], [11.05, 10.651, 4.147], [10.401, 8.11, 4.203], [7.018, 7.874, 3.247], [6.176, 2.974, 4.492], [0.131, 5.595, 8.275], [7.378, 5.465, 5.206], [2.088, 5.582, 6.022], [1.877, 11.015, 6.946], [5.757, 10.612, 5.506], [2.027, 6.34, 2.653], [5.962, 5.066, 2.46], [1.422, 4.791, 10.678], [9.636, 2.683, 10.129], [4.666, 2.354, 10.324], [0.736, 8.25, 6.669], [1.969, 9.683, 9.395], [7.047, 0.934, 9.952], [9.92, 5.63, 0.205], [3.278, 3.6, 1.179], [2.973, 7.785, 0.309], [3.936, 8.726, 6.475], [5.774, 6.843, 8.207], [3.288, 3.815, 4.151], [5.497, 8.902, 10.723], [6.49, 2.268, 1.449], [7.632, 9.336, 8.269], [9.439, 3.363, 7.463], [4.53, 1.263, 2.813], [7.217, 4.328, 10.888], [9.396, 2.643, 4.507], [2.696, 3.762, 8.396], [0.366, 10.444, 0.756], [9.24, 6.03, 2.965], [6.672, 10.494, 1.313], [9.298, 1.147, 1.169], [4.248, 1.777, 6.571], [4.699, 8.883, 2.669], [3.467, 11.01, 0.788], [1.349, 1.464, 10.214], [0.641, 4.232, 2.505], [7.806, 0.525, 3.72], [6.595, 3.599, 8.085], [1.374, 1.417, 2.999], [4.783, 5.415, 10.419], [8.657, 3.581, 2.038], [1.351, 2.647, 5.808], [1.998, 9.31, 2.458], [9.251, 9.182, 1.876], [10.939, 5.009, 5.013], [9.316, 6.936, 6.355]], "Sn": [[7.5, 10.33, 6.55], [5.55, 4.951, 4.474], [7.597, 2.429, 3.219], [3.919, 10.732, 6.682], [2.141, 9.622, 0.234], [2.945, 2.429, 2.679], [3.094, 3.487, 6.492], [11.115, 9.218, 2.591], [0.672, 5.754, 1.101], [6.407, 5.2, 9.219], [8.54, 7.159, 4.457], [1.67, 5.077, 4.104], [0.095, 6.406, 6.496], [6.358, 8.57, 1.44], [10.722, 0.968, 10.997]], "Zn": [[3.234, 7.702, 2.304], [8.047, 2.438, 0.189], [10.635, 3.231, 5.999], [4.14, 6.613, 6.732], [8.397, 10.844, 2.021], [2.216, 8.638, 7.779], [6.438, 10.126, 9.528], [5.202, 1.253, 4.709], [1.935, 5.515, 8.951], [9.544, 0.703, 4.609], [3.547, 10.58, 2.789], [9.988, 4.191, 3.331], [9.45, 7.699, 0.591], [10.634, 9.347, 5.74], [7.711, 7.473, 7.632], [7.901, 4.396, 6.756], [1.068, 0.129, 8.652]]}}, "run_times": ["r²SCAN response to a field in our DFT code, 4 runs (99 to 104 atoms): 26 to 31 s each on one H100."]}